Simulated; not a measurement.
{"formula": "Sr3(PO4)2", "space_group": "R-3m", "property": "relaxed structure and ground state", "method": {"name": "r²SCAN0", "program": "dft", "in_general": "The crystal is relaxed with density functional theory in a plane-wave PAW code, using r²SCAN0, a hybrid of r²SCAN with a quarter of exact exchange, with spin. DFT starts from a learned potential's guess (PET-MAD or PET-OMat) where that lies near the starting structure, and from the starting structure too where the guess goes far. A few collinear magnetic orders are tried wherever a moment survives, and the relaxation keeps the starting symmetry unless such an order lowers it. All this is at 0 K, for perfectly ordered crystals, without zero-point energy, spin–orbit coupling, a Hubbard U or long-range dispersion forces. Here r²SCAN relaxes each crystal first and searches its magnetic orders. r²SCAN0 then relaxes it again on a coarser k-mesh, and its energy is corrected to the usual mesh by the change that r²SCAN shows between the two. In HSE06, where we tested it, that leaves an error of about 2 meV per atom in an insulator, and up to 20 in a metal. Where both functionals give a crystal no moments and a gap of over 0.15 eV, and r²SCAN shows that the coarser mesh displaces its structure, that is corrected in the same way."}, "structure": {"cell": {"a": 5.366, "c": 19.713}, "sites": [["Sr", "3a", 0, 0, 0], ["Sr", "6c", 0, 0, 0.2064], ["P", "6c", 0, 0, 0.4066], ["O", "6c", 0, 0, 0.3295], ["O", "18h", 0.1555, 0.8445, 0.5669]], "relaxed_in": "r²SCAN0", "starting_structure": "a measured one from the Crystallography Open Database", "before_relaxation": {"space_group": "R-3m", "cell": {"a": 5.388, "c": 19.786}, "sites": [["Sr", "3a", 0, 0, 0], ["Sr", "6c", 0, 0, 0.2067], ["P", "6c", 0, 0, 0.4065], ["O", "6c", 0, 0, 0.3284], ["O", "18h", 0.1562, 0.8438, 0.5669]]}}, "values": {"volume_Å3_per_atom": 12.6, "density_g_per_cm3": 4.59, "formation_energy_eV_per_atom": -3.216, "band_gap_eV": 8.8, "least_direct_gap_eV": 8.97, "magnetic_order": "none"}, "measured": ["Measured at 300 K: a = 5.388 Å and c = 19.786 Å (Ji et al., The Journal of Physical Chemistry C, 2015; COD 1529463). The relaxed volume is 1.2% smaller. In the measured cell, the relaxed fractional coordinates put every atom within 0.03 Å of its measured place."], "notes_on_the_results": {"notes": ["Relaxed Sr₃(PO₄)₂: space group R-3m, 13 atoms in the primitive cell, 12.60 Å³ per atom, 4.59 g/cm³", "Neighbours: Sr1 has 12 O (6 at 2.57 and 6 at 3.10 Å). Sr2 has 10 O (1 at 2.43, 3 at 2.67 and 6 at 2.74 Å). P has 4 O (1 at 1.52 and 3 at 1.54 Å). O1 has 1 P at 1.52 Å and 4 Sr (1 at 2.43 and 3 at 3.10 Å). O2 has 1 P at 1.54 Å and 4 Sr (1 at 2.57, 1 at 2.67 and 2 at 2.74 Å). The shortest Sr–P distance is 3.27 Å and Sr–Sr 3.47 Å.", "Formation energy: −3.216 eV per atom, from fcc Sr (space group Fm-3m, ferromagnetic in the lowest state that our search found in r²SCAN0, unlike the real metal), black P (space group Cmce; measured enthalpies usually start from red P or else from white P, which lies higher) and O₂ molecules.", "Magnetism: no moments.", "r²SCAN had relaxed the crystal to 12.79 Å³ per atom.", "Band gap (r²SCAN0): 8.80 eV, indirect, from the zone-boundary point k = (0, 0, 1.5) to Γ. The least direct gap is 8.97 eV, at Γ. On this structure r²SCAN's gap is 6.57 eV, and its least direct gap is 6.66 eV. Here k is in the reciprocal axes of the conventional cell."]}, "run_times": {"this_calculation": ["r²SCAN single point, 4 runs (13 atoms): from 4 s (25 k-points) to 10 s (108 k-points, spin-polarised) on 4 vCPUs (AMD EPYC), summing to 30 s.", "r²SCAN relaxation (13 atoms, 108 k-points, 5 steps): 10 s on 4 vCPUs (AMD EPYC).", "r²SCAN0 relaxation (13 atoms, 25 k-points, 5 steps): 14 s on 16 vCPUs (AMD EPYC).", "r²SCAN single point with band energies, 4 runs (13 atoms, 108 k-points): from 5 s (bands at 15 k-points) to 10 s (bands at 51 k-points) on 4 vCPUs (AMD EPYC), summing to 27 s.", "r²SCAN0 single point with band energies (13 atoms, 36 k-points, bands at 3 k-points): 11 s on 16 vCPUs (AMD EPYC).", "Together these used 11 vCPU-minutes."]}}